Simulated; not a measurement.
{"step": "NH2N* → NH2* + N*", "face": "ε-TaN(10-11)", "about": "Part of a network of reactions for the thermal atomic layer deposition of TaN on itself. The slab was cut from the crystal at rev-vdW-DF2's lattice (a = 5.210, c = 2.913 Å), and is 9.2 Å thick, with its lowest 58% of atoms held and N outermost. In rev-vdW-DF2 it had the lowest surface energy of 12 endings with the film's own formula, of 4 low-index faces that aren't polar, each in its smallest cell. In rev-vdW-DF2's tests of this slab with Cl, CO and an adatom, a finer k-mesh than the energies' moved an energy of adsorption by up to 0.02 eV (0.7%), a wider cell (where the site was the same) by 0.006 eV (0.3%), and more held layers by 0.03 eV (1.1%), where the percentages are of those energies' mean size. Vibrations are taken on a rigid slab, so by the reduced mass the stretch of a bond to one of its N, other than H's, can be a quarter or more too low. The film is taken to be this form of the crystal, though it may grow in another, or be amorphous.", "method": "Plane-wave PAW DFT in our DFT code. rev-vdW-DF2 made the structures and vibrations, from starts that learned potentials proposed, and r²SCAN+rVV10, optB88-vdW and RPBE are single points on those structures. optB88-vdW is close kin to rev-vdW-DF2, so their agreement shows little, and RPBE has no dispersion, so it binds large fragments too weakly. A star marks what is adsorbed. Each fragment is alone in its cell on a clean face, where a film that grows is crowded and rough. Energies are electronic, with no zero-point energy unless they say so. The slab is Ta48N48, with its lowest 56 atoms held, in a cell of 1.12 nm² by 25 Å, with a dipole correction. Its k-mesh is 2×2 shifted for structures and 3×3 shifted for energies, which are extrapolated from a Gaussian smearing of 0.2 eV. Each energy had a search for lower electronic states. rev-vdW-DF2's also tested for a magnet, and the other methods have spin only where it found one. Wavenumbers are with the slab held still, so by the reduced mass the stretch of a bond to one of its atoms is too low, by up to about half where that atom is much the lighter. Reactants and products are each at their lowest found, and apart, from runs that aren't among those timed here. Atoms count as bonded within 1.22 times the sum of their covalent radii plus 0.1 Å, and hollows of different stacking aren't told apart.", "search": "The learned potential PET-MAD began 18 scans and 40 guesses with the bonds half made, and refined the lowest, which it also tried at 24 other places. Another learned potential climbed from 32 copies of the lowest tops. DFT tried 3 of the lowest paths, and a lower one may exist. Moves between sites and conformers are taken to be faster than the step. One calculator jumped between all these structures, which is the likely cause of any warning on its trajectory's energy.", "known_errors": ["Against 15 barriers of small molecules on Ru, Rh, Ir and NiAl, derived from measurements (three are those of functionals that match molecular beams, one of them RPBE), the mean absolute error was 0.41 eV (46% of the mean size) in rev-vdW-DF2, 0.50 (55%) in r²SCAN+rVV10, 0.35 (39%) in optB88-vdW and 0.16 (18%) in RPBE. On average rev-vdW-DF2 put the 7 from the gas 0.56 eV (77%) too low, the 5 splittings on the surface 0.29 eV (31%) too low and the 3 recombinations 0.28 eV (22%) too high. In rev-vdW-DF2, 29 differences between them of over 0.2 eV (0.87 on average) were 58% off, and 86% had the right sign. So rev-vdW-DF2 missed our pass mark (0.2 eV and 25%, with differences under 50% off and 85% right in sign). RPBE met it. Trends between faces are barely tested. No measured case had a halogen, a precursor or a large ligand, or was on Mo or a silicide.", "A random 162 steps were searched again on PET-MAD alone, about three times as hard and from another seed. In rev-vdW-DF2 its top was over 0.1 eV lower (about 14% of a typical barrier) in 24, and that much higher in 11. Only 10 of the lower ones were converged saddles that lead to the products, and those were at most 0.5 eV lower.", "As a test of the program alone, VASP made r²SCAN+rVV10 single points on the same structures for 1099 steps of smaller fragments without spin. Its barriers differed from our DFT code's by a mean 0.004 eV (0.6% of their mean size), and by at most 0.03."], "outcome": "The top is a saddle that was converged on DFT's forces, with a negative curvature along its mode. DFT relaxations from its two sides gave the structures before and after it. Those could stop at 0.05 eV/Å, so either may be a shelf and no true minimum.", "top_above_the_reactants_eV": {"rev-vdW-DF2": 0.4, "r²SCAN+rVV10": 0.49, "optB88-vdW": 0.36, "RPBE": 0.39, "range": "0.13 eV, 32% of their mean size (0.13 eV without RPBE)"}, "reaction_energy_eV": {"rev-vdW-DF2": -2.18, "r²SCAN+rVV10": -2.32, "optB88-vdW": -2.29, "RPBE": -2.16, "range": "0.16 eV, 7% of their mean size (0.14 eV without RPBE)", "signs": "agree"}, "rates": {"about": "By transition-state theory, at kT/h over the highest in free energy of the top and the two sides, with no tunnelling, diffusion or count of equivalent paths. Where two fragments meet, a constant is per site, and is to be multiplied by both coverages. The adsorbate's atoms vibrate harmonically on a rigid slab, with imaginary modes and those under 50 cm⁻¹ raised to that, which understates the entropy of what is loosely bound.", "°C": [200, 300, 400], "forward": {"rev-vdW-DF2_zero_point_change_to_the_top_eV": -0.09, "rev-vdW-DF2_prefactor_over_the_top_at_300_°C_per_s": "1.1e+13", "log10_rate_constant_per_s": {"rev-vdW-DF2": [9.6, 10.3, 10.8], "r²SCAN+rVV10": [8.6, 9.5, 10.1], "optB88-vdW": [10.0, 10.6, 11.1], "RPBE": [9.8, 10.4, 10.9], "range": [1.4, 1.1, 1.0], "range_without_RPBE": [1.4, 1.1, 1.0]}}, "backward": {"rev-vdW-DF2_zero_point_change_to_the_top_eV": -0.02, "rev-vdW-DF2_prefactor_over_the_top_at_300_°C_per_s": "1.2e+13", "log10_rate_constant_per_s": {"rev-vdW-DF2": [-14.2, -9.4, -6.0], "r²SCAN+rVV10": [-16.7, -11.5, -7.8], "optB88-vdW": [-14.9, -10.0, -6.6], "RPBE": [-13.8, -9.1, -5.8], "range": [2.9, 2.4, 2.0], "range_without_RPBE": [2.5, 2.1, 1.8]}}}, "in_rev-vdW-DF2": {"apart": {"NH2N*": "N to 2 Ta; N to 1 Ta", "NH2*": "N to 2 Ta", "N*": "N to 3 Ta"}, "along_the_path": {"before": {"eV_against_the_top_on_the_structures_mesh": -0.4, "parting_N1–N2_Å": 1.44, "bonded": "N to 2 Ta; N to 1 Ta"}, "top": {"eV_against_the_top_on_the_structures_mesh": 0.0, "parting_N1–N2_Å": 1.83, "bonded": "N to 3 Ta; N to 1 Ta"}, "after": {"eV_against_the_top_on_the_structures_mesh": -1.54, "parting_N1–N2_Å": 3.61, "bonded": "N to 3 Ta; N to 2 Ta"}}, "at_the_top": {"bonds_to_the_slab_Å": {"N1–Ta(s)": [2.12, 2.18, 2.41], "N2–Ta(s)": [2.12]}, "own_bonds_Å": {"N1–N2": 1.83, "N2–H3": 1.02, "N2–H4": 1.02}, "bader_charge_e": -1.21, "bader_charges_e": {"N1": -1.08, "N2": -0.91, "H3": 0.4, "H4": 0.39}, "work_function_eV": {"clean": 4.28, "with_it": 3.94}, "d_band_centre_of_the_bonded_atoms_when_clean_eV": 0.94, "largest_move_of_a_slab_atom_Å": 0.2, "wavenumbers_cm-1": "500i 111 223 355 452 492 588 732 783 1492 3392 3505", "structure_Å": "N1 0.00 0.00 0.45; N2 -0.15 1.44 1.57; H3 -1.08 1.29 1.95; H4 0.57 1.32 2.29; Ta(s) 1.62 -0.67 -1.20; Ta(s) -1.69 -0.64 -0.78; Ta(s) 0.29 1.89 -0.45"}}, "run_times": ["a search for a fragment's poses with the learned potential PET-MAD (100 atoms): 195 s on 16 vCPUs (AMD EPYC).", "a search for a step's saddles with the learned potential PET-MAD (100 atoms): 883 s on 16 vCPUs (Intel Xeon).", "rev-vdW-DF2 search for a saddle and its ends in our DFT code, with the learned potential PET-MAD choosing the steps (100 atoms): 3,338 s on 16 vCPUs (Intel Xeon).", "rev-vdW-DF2 relaxation of a slab in our DFT code (96 atoms): 72 s on 16 vCPUs (AMD EPYC).", "rev-vdW-DF2 single point on a slab in our DFT code, with a search for lower electronic states, 3 runs (96 to 100 atoms): 51 to 1,132 s each on 16 vCPUs (Intel Xeon).", "r²SCAN+rVV10 single point on a slab in our DFT code, with a search for lower electronic states, 2 runs (96 to 100 atoms): 199 to 514 s each on 16 vCPUs (AMD EPYC, Intel Xeon).", "optB88-vdW single point on a slab in our DFT code, with a search for lower electronic states, 2 runs (96 to 100 atoms): 78 to 358 s each on 16 vCPUs (AMD EPYC, Intel Xeon).", "RPBE single point on a slab in our DFT code, with a search for lower electronic states, 2 runs (96 to 100 atoms): 78 to 153 s each on 16 vCPUs (AMD EPYC, Intel Xeon).", "searches for saddles and their ends with a learned potential, and not DFT (100 atoms): 22 s on one shared H100.", "rev-vdW-DF2 force constants of an adsorbate by finite differences in our DFT code (100 atoms): 1,842 s on 16 vCPUs (Intel Xeon)."]}